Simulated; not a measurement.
{"formula": "Ra2MnAs2", "space_group": "Ibam", "property": "refractive index and optical absorption", "method": {"name": "r²SCAN+rVV10 by independent particles, moved to HSE06's gap, without excitons, local fields, phonons or spin–orbit coupling", "program": "dft", "known_error": "We have no test on magnets, and in our tests on 54 other crystals with direct gaps over 1.2 eV, it missed the refractive index measured below the gap by 3% on average."}, "notes": ["In a magnet one shift for all transitions is crude, and those within an ion's own shell, which colour many such crystals, are missing.", "The onsets share the error of HSE06's gap. We have no test on such magnets, and in our tests on 44 magnetic insulators of 3d metals HSE06 missed the measured gap by 0.7 eV on average.", "The remaining notes are on the crystal's structure and ground state.", "Nearly all the compounds of Ra from which the hull is built are copies of like elements' compounds, so a missing competing phase is likelier than usual.", "Without a U, the gap in r²SCAN+rVV10 of a compound with moments on an open d shell can be several times too narrow.", "r²SCAN+rVV10 can choose the wrong magnetic order, or give one to a crystal that really has none."], "caution": "Some of these results are doubtful; see the notes after them.", "values": {"refractive_index_at_long_wavelengths": 3.0, "electronic_permittivity": 9.01, "refractive_index_at_589_nm": 3.81, "refractive_index_at_589_nm_by_polarisation": {"along a": 3.66, "along b": 3.56, "along c": 4.17}, "birefringence_at_long_wavelengths": 0.228, "birefringence_at_589_nm": 0.625, "abbe_number": null, "onset_of_direct_absorption_at_1_per_μm_eV": 1.51, "onset_above_band_gap_eV": 0.22, "onset_of_direct_absorption_at_10_per_μm_eV": 1.97, "direct_absorption_at_589_nm_per_μm": 19, "efficiency_of_an_ideal_solar_cell_0.5_μm_thick_by_direct_absorption_percent": 27.6}, "structure": {"cell": {"a": 7.156, "b": 13.82, "c": 6.587}, "sites": [["Ra", "8j", 0.1839, 0.3574, 0], ["Mn", "4a", 0, 0, 0.25], ["As", "8j", 0.1972, 0.1045, 0]], "relaxed_in": "r²SCAN+rVV10", "starting_structure": "a guess, made by putting other elements into another crystal's structure, with its cell estimated from like compounds, by learned potentials and a fit to DFT's volumes"}, "ground_state": {"method": "r²SCAN+rVV10", "program": "dft", "energy_above_hull_meV_per_atom": 0, "magnetic_order": "antiferromagnetic"}, "notes_on_the_results": {"notes": ["Every transition is moved up by 0.32 eV, which makes the least direct gap 1.29 eV, as in HSE06. That is also its band gap.", "The transition across r²SCAN+rVV10's least direct gap is weak: its Kane energy 2|p|²/m is 0.46 eV, as a mean over polarisations (0.00 along a, 0.00 along b and 1.4 along c). The first transition at that point whose mean Kane energy is 1 eV or more lies 1.38 eV higher.", "Some polarisation reaches 1 per μm at 1.34 eV, and at 1.74 eV all of them do, a spread of 0.40 eV. By axis, it is first reached at 1.61 eV along a, 1.74 eV along b and 1.34 eV along c.", "Up to 8 eV, the mean ε₂, smoothed by 0.1 eV, has a peak of 10 at 3.2 eV.", "Light of 589 nm lies above the direct gap, so the index there is the real part of a complex one, which we haven't tested and which can change fast with the wavelength. The mean index doesn't rise from 656 nm to 486, where it is 3.81 and 3.43, so it has no Abbe number.", "Sunlight (AM1.5G) offers 36.2 mA/cm² above the band gap of 1.29 eV, of which a film 500 nm thick on a mirror, with no reflection at its front, absorbs 30.4. With only the radiative loss of a perfect absorber with that gap, a film's efficiency would be 27.6%.", "The order of its spins splits polarisations that the given structure makes alike, so the spread of the onsets is unsure, and the birefringence may owe something to that order."]}, "run_times": {"this_property": ["HSE06 single point with band energies (20 atoms, 9 k-points, bands at 3 k-points, spin-polarised): 71 s on 32 vCPUs (Intel Xeon).", "HSE06 single point (20 atoms, 9 k-points, spin-polarised): 59 s on 32 vCPUs (Intel Xeon).", "r²SCAN+rVV10 single point with independent-particle optics, 2 runs (20 atoms, 64 k-points, spin-polarised): 1.7 min (1 k-point for the optics, 93 empty bands) and 51 min (172 empty bands, k·p interpolation between the k-points) on 16 vCPUs (Intel Xeon).", "Together these used 15 vCPU-hours."]}}